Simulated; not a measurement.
{"material": "amorphous Hf₀.₆Al₀.₄O₁.₈ on Si", "family": "amorphous insulators on silicon, germanium and other cubic channels", "design": {"channel": "Si", "host": "Hf", "guest": "Al", "share": 0.4, "nitrogen": 0}, "what": "one cell of amorphous Hf₀.₆Al₀.₄O₁.₈", "formula": "Al16Hf24O72", "method": "Quenched from the melt with the learned potential PET-MAD, which also gave the vibrations, and relaxed with its cell in r²SCAN (our DFT code). The gap with vibrations is from one snapshot, so its difference from the gap at rest is noisy. A gap is at Γ. It passes over one filled level for every 20 anions, and up to as many empty ones that are spread over fewer than ten atoms. The optical permittivity is from r²SCAN in VASP.", "check_against_measurements": {"summary": "This method failed its check, against internal photoemission from one group on 12 channels and photoemission from seven groups on silicon. Between channels, a change in the insulator's conduction edge over the channel's valence edge was 0.68 eV off (root mean square), where 0.5 was allowed and predicting no change gives 0.70. A change of insulator was 0.69 eV off for electrons, against 0.64, and 0.87 for holes, against 0.92. Without silica, both were about twice as far off as predicting no change. Against internal photoemission, the conduction edges of insulators other than silica lay 0.5 eV too low on silicon, on average, and 0.5 eV too high on germanium. Barriers for holes were 0.7 eV too high on average, and Al₂O₃'s and HfO₂'s on silicon 0.9 to 2.3 eV too high. Nine of the alloy channels weren't compared, SiGe among them. The channel's gap, which the barrier for electrons subtracts, is unchecked, as are the density, the permittivity and the bonds.", "properties": {}}, "caveats": ["By our own rule, a cell is partly crystallised if its cations' strongest Bragg peak is over half a perfect crystal's. Glassy ones have 0.15 to 0.4 of it, and some lie between.", "The hybrid's gaps of these glasses can miss those of real films by about 2 eV either way. Silica's is 9.9 eV against a measured 8.9 (Afanas'ev and Stesmans, 2000)."], "quench_ps": 14.4, "partly_crystallised": false, "density_g_cm3": 6.676, "optical_permittivity_zz": 3.473, "gap_ev": {"r2scan": 4.869, "hse06": 5.969, "dielectric_dependent_pbe0": 7.09, "dielectric_dependent_pbe0_with_vibrations": 6.767}, "cations": {"Al": {"anions_around": 4.375, "median_bond_angstrom": 1.807}, "Hf": {"anions_around": 6.208, "median_bond_angstrom": 2.097}}, "largest_force_left_ev_angstrom": 0.031, "structure_from_learned_potential": {"lattice_angstrom": [[11.386, 0.0, 0.0], [0.0, 11.386, 0.0], [0.0, 0.0, 11.386]], "sites_fractional": [["Hf", 0.1745, 0.2236, 0.8681], ["Al", 0.9254, 0.383, 0.264], ["O", 0.4744, 0.7899, 0.0786], ["Hf", 0.5963, 0.7125, 0.39], ["O", 0.3038, 0.2983, 0.477], ["O", 0.453, 0.505, 0.6412], ["Hf", 0.9611, 0.0577, 0.8353], ["Hf", 0.667, 0.0001, 0.8987], ["Hf", 0.6506, 0.4411, 0.307], ["O", 0.9221, 0.3889, 0.1115], ["Hf", 0.9268, 0.6954, 0.3113], ["O", 0.1495, 0.5143, 0.465], ["O", 0.1156, 0.0992, 0.7393], ["O", 0.3211, 0.6755, 0.2262], ["O", 0.0574, 0.5547, 0.0173], ["O", 0.4801, 0.8409, 0.3435], ["O", 0.6962, 0.2425, 0.0915], ["O", 0.1851, 0.2779, 0.0366], ["O", 0.0987, 0.6566, 0.2727], ["Hf", 0.7778, 0.3138, 0.5138], ["O", 0.3498, 0.0134, 0.3549], ["O", 0.2693, 0.454, 0.1839], ["O", 0.5119, 0.9683, 0.5942], ["Hf", 0.5687, 0.3731, 0.0486], ["O", 0.9813, 0.9065, 0.9128], ["Hf", 0.024, 0.5587, 0.5818], ["O", 0.1308, 0.0615, 0.9903], ["O", 0.3606, 0.5082, 0.3813], ["O", 0.4302, 0.2538, 0.0482], ["O", 0.8743, 0.6708, 0.9108], ["O", 0.9466, 0.8815, 0.3349], ["Hf", 0.1702, 0.6653, 0.1024], ["Hf", 0.7102, 0.7274, 0.865], ["Al", 0.4284, 0.0935, 0.9947], ["O", 0.9611, 0.6825, 0.4897], ["O", 0.1405, 0.6462, 0.7014], ["Hf", 0.5058, 0.6613, 0.6782], ["Hf", 0.8447, 0.55, 0.0638], ["O", 0.9384, 0.1605, 0.1258], ["Al", 0.3933, 0.1256, 0.261], ["Al", 0.6561, 0.9032, 0.6043], ["Hf", 0.8084, 0.4712, 0.7548], ["O", 0.6796, 0.8802, 0.7566], ["O", 0.3742, 0.7197, 0.5054], ["O", 0.2607, 0.8388, 0.0623], ["O", 0.8039, 0.1081, 0.9082], ["Al", 0.5497, 0.6537, 0.0876], ["O", 0.4552, 0.962, 0.8769], ["O", 0.6353, 0.5502, 0.4415], ["Hf", 0.4496, 0.3755, 0.5274], ["Al", 0.3084, 0.3212, 0.1143], ["O", 0.0601, 0.3196, 0.3031], ["O", 0.4705, 0.2554, 0.6622], ["O", 0.7489, 0.7707, 0.3391], ["Al", 0.6472, 0.1136, 0.1741], ["Al", 0.8986, 0.0309, 0.5475], ["O", 0.8786, 0.5317, 0.277], ["Al", 0.1327, 0.9033, 0.977], ["Hf", 0.1301, 0.539, 0.857], ["O", 0.6817, 0.6387, 0.0144], ["Al", 0.4105, 0.5273, 0.2219], ["O", 0.5378, 0.1556, 0.2681], ["O", 0.9807, 0.5098, 0.7558], ["O", 0.8988, 0.9959, 0.6928], ["O", 0.7413, 0.0156, 0.2397], ["O", 0.2018, 0.8714, 0.5958], ["O", 0.4625, 0.526, 0.0629], ["O", 0.2212, 0.8387, 0.3656], ["O", 0.9929, 0.2333, 0.8852], ["O", 0.6041, 0.3267, 0.4597], ["Hf", 0.3785, 0.796, 0.9161], ["Al", 0.0894, 0.9357, 0.3625], ["O", 0.2573, 0.6424, 0.9375], ["O", 0.88, 0.4479, 0.571], ["O", 0.058, 0.7928, 0.0642], ["O", 0.7971, 0.3338, 0.3375], ["O", 0.0516, 0.0153, 0.497], ["Hf", 0.8566, 0.2603, 0.0092], ["O", 0.5288, 0.704, 0.8561], ["Al", 0.5929, 0.278, 0.7596], ["Al", 0.1581, 0.021, 0.6137], ["O", 0.8152, 0.4237, 0.9214], ["Al", 0.9079, 0.7987, 0.0065], ["O", 0.3415, 0.1483, 0.8635], ["Al", 0.7928, 0.9214, 0.3408], ["O", 0.579, 0.0584, 0.0381], ["O", 0.3666, 0.7545, 0.7328], ["O", 0.8644, 0.1743, 0.5223], ["O", 0.768, 0.9506, 0.4989], ["Hf", 0.3675, 0.9066, 0.4914], ["O", 0.1979, 0.3873, 0.8175], ["O", 0.7611, 0.8668, 0.9721], ["Hf", 0.1045, 0.1522, 0.1474], ["O", 0.7001, 0.4653, 0.138], ["O", 0.8721, 0.7126, 0.1377], ["O", 0.368, 0.0351, 0.1289], ["O", 0.3079, 0.0587, 0.5962], ["Hf", 0.2499, 0.6569, 0.3933], ["O", 0.5793, 0.3665, 0.8793], ["O", 0.2784, 0.2325, 0.2425], ["Al", 0.2161, 0.7795, 0.7156], ["O", 0.1311, 0.0183, 0.2444], ["O", 0.6975, 0.6035, 0.7321], ["Hf", 0.4327, 0.0831, 0.7202], ["O", 0.5507, 0.6185, 0.2431], ["O", 0.719, 0.3308, 0.6879], ["O", 0.6064, 0.7601, 0.5648], ["Hf", 0.2187, 0.378, 0.3529], ["O", 0.4992, 0.3915, 0.2366], ["O", 0.2118, 0.8626, 0.8465], ["Hf", 0.3596, 0.8729, 0.2116], ["O", 0.5995, 0.1242, 0.7823]]}, "structure_after_r2scan": {"lattice_angstrom": [[11.2, 0.259, 0.05], [0.259, 11.656, 0.045], [0.05, 0.045, 11.186]], "sites_fractional": [["Hf", 0.176, 0.2427, 0.8501], ["Al", 0.9243, 0.3937, 0.2791], ["O", 0.4702, 0.7883, 0.0706], ["Hf", 0.5796, 0.7169, 0.391], ["O", 0.3171, 0.3055, 0.4755], ["O", 0.4496, 0.5029, 0.6541], ["Hf", 0.9815, 0.0605, 0.839], ["Hf", 0.6803, 0.0049, 0.9004], ["Hf", 0.6599, 0.4513, 0.3156], ["O", 0.9285, 0.3906, 0.1243], ["Hf", 0.9167, 0.6911, 0.3169], ["O", 0.1617, 0.5263, 0.4805], ["O", 0.1232, 0.1252, 0.7294], ["O", 0.3193, 0.6698, 0.224], ["O", 0.0531, 0.5498, 0.0253], ["O", 0.4717, 0.8482, 0.3322], ["O", 0.7017, 0.2377, 0.0965], ["O", 0.1868, 0.2682, 0.0283], ["O", 0.0942, 0.65, 0.2818], ["Hf", 0.7885, 0.3002, 0.5188], ["O", 0.3333, 0.0184, 0.3558], ["O", 0.2707, 0.4525, 0.1827], ["O", 0.5132, 0.9701, 0.589], ["Hf", 0.5716, 0.3735, 0.0536], ["O", 0.9683, 0.9109, 0.9232], ["Hf", 0.0166, 0.5537, 0.5837], ["O", 0.127, 0.0499, 0.97], ["O", 0.3629, 0.511, 0.381], ["O", 0.4318, 0.2585, 0.054], ["O", 0.8827, 0.675, 0.9087], ["O", 0.9462, 0.8709, 0.3299], ["Hf", 0.1706, 0.6552, 0.1035], ["Hf", 0.7154, 0.7312, 0.8556], ["Al", 0.4275, 0.1024, 0.9904], ["O", 0.9408, 0.6754, 0.4974], ["O", 0.1236, 0.6528, 0.7003], ["Hf", 0.5061, 0.6567, 0.6684], ["Hf", 0.846, 0.5482, 0.0594], ["O", 0.9636, 0.1656, 0.1372], ["Al", 0.3847, 0.1281, 0.2658], ["Al", 0.6585, 0.9012, 0.6025], ["Hf", 0.8016, 0.4603, 0.7538], ["O", 0.7009, 0.8913, 0.7535], ["O", 0.3946, 0.7187, 0.4983], ["O", 0.258, 0.8417, 0.0537], ["O", 0.8159, 0.107, 0.9064], ["Al", 0.5497, 0.6546, 0.083], ["O", 0.4444, 0.9683, 0.8722], ["O", 0.5973, 0.5525, 0.4555], ["Hf", 0.4581, 0.3916, 0.5239], ["Al", 0.2999, 0.32, 0.1131], ["O", 0.0521, 0.3554, 0.3541], ["O", 0.4717, 0.2574, 0.6561], ["O", 0.7384, 0.7753, 0.3429], ["Al", 0.6449, 0.1145, 0.1763], ["Al", 0.9106, 0.0165, 0.5482], ["O", 0.8512, 0.5335, 0.2969], ["Al", 0.1236, 0.8919, 0.9757], ["Hf", 0.1191, 0.5498, 0.8563], ["O", 0.6826, 0.6355, 0.0032], ["Al", 0.4138, 0.5269, 0.2203], ["O", 0.5306, 0.1514, 0.273], ["O", 0.971, 0.5098, 0.7571], ["O", 0.9822, 0.9744, 0.6808], ["O", 0.7451, 0.017, 0.2405], ["O", 0.1995, 0.8678, 0.5871], ["O", 0.4656, 0.5293, 0.062], ["O", 0.224, 0.8334, 0.3622], ["O", 0.9952, 0.2347, 0.8883], ["O", 0.6168, 0.3329, 0.4639], ["Hf", 0.3795, 0.809, 0.9058], ["Al", 0.0886, 0.9269, 0.3497], ["O", 0.2469, 0.6417, 0.9368], ["O", 0.8808, 0.4352, 0.5728], ["O", 0.0555, 0.7833, 0.0657], ["O", 0.8014, 0.3265, 0.3399], ["O", 0.0557, 0.0188, 0.4725], ["Hf", 0.8672, 0.2632, 0.0223], ["O", 0.5345, 0.7213, 0.8417], ["Al", 0.5899, 0.2736, 0.7601], ["Al", 0.1395, 0.0147, 0.6166], ["O", 0.8216, 0.4198, 0.9253], ["Al", 0.9023, 0.7958, 0.0114], ["O", 0.3447, 0.1633, 0.8593], ["Al", 0.79, 0.9174, 0.3419], ["O", 0.5783, 0.0621, 0.037], ["O", 0.3582, 0.745, 0.7279], ["O", 0.861, 0.156, 0.5595], ["O", 0.778, 0.9462, 0.504], ["Hf", 0.3628, 0.9102, 0.4918], ["O", 0.1941, 0.4029, 0.8084], ["O", 0.7513, 0.8601, 0.9785], ["Hf", 0.13, 0.1281, 0.13], ["O", 0.7036, 0.4616, 0.1355], ["O", 0.867, 0.7044, 0.1401], ["O", 0.3527, 0.049, 0.1237], ["O", 0.2985, 0.0487, 0.5993], ["Hf", 0.2529, 0.6577, 0.3972], ["O", 0.5821, 0.3618, 0.8811], ["O", 0.2625, 0.2328, 0.2433], ["Al", 0.2055, 0.7765, 0.7101], ["O", 0.1454, 0.9809, 0.2167], ["O", 0.6982, 0.5988, 0.7311], ["Hf", 0.4303, 0.0911, 0.7101], ["O", 0.5573, 0.6198, 0.2412], ["O", 0.7179, 0.3239, 0.6895], ["O", 0.6142, 0.7632, 0.5667], ["Hf", 0.22, 0.3874, 0.3604], ["O", 0.5104, 0.3965, 0.2433], ["O", 0.1991, 0.8612, 0.8382], ["Hf", 0.3394, 0.8831, 0.2077], ["O", 0.598, 0.1226, 0.784]]}, "run_times": ["r²SCAN and HSE06 on the channel's crystal in our DFT code (8 atoms): 26 s on 16 vCPUs (Intel Xeon).", "melt, quench and vibrations of the glass with PET-MAD, 6 runs (112 atoms): 1,629 to 2,533 s each on 4 vCPUs (AMD EPYC).", "r²SCAN relaxation of the glass in our DFT code, 6 runs (112 atoms): 223 to 724 s each on 16 vCPUs (AMD EPYC, Intel Xeon).", "levels of the glass in our DFT code, once with HSE06 and twice with dielectric-dependent PBE0, 6 runs (112 atoms): 414 to 774 s each on 16 vCPUs (AMD EPYC, Intel Xeon).", "melt and quench of the insulator on the channel with PET-MAD, 10 runs (216 atoms): 553 to 1,271 s each on 16 vCPUs (AMD EPYC, Intel Xeon).", "r²SCAN relaxation of the stack in our DFT code, 10 runs (216 atoms): 105 to 468 s each on 16 vCPUs (AMD EPYC, Intel Xeon)."]}